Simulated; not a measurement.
{"formula": "Ba3UN4", "space_group": "Fmm2", "property": "relaxed structure and formation energy", "method": {"name": "r²SCAN", "program": "dft", "known_error": "On compounds of Pa to Cm in our tests, with or without rVV10, it missed over 50 measured formation enthalpies by 0.07 to 0.08 eV per atom and 147 volumes by 2.2% on average. Its competing phases and elements may have used any of our builds. Put on one zero, their energies agreed within 0.13 meV per atom in nine of ten, but about one magnetic run in fifty ended in another state."}, "notes": ["A learned potential took the relaxation's first steps, and DFT finished it. No distortion of lower symmetry was looked for, except any that an order of spins or orbitals brings, so the crystal may be unstable against one.", "The values with spin–orbit coupling rest on a further run, with no atom moved. All the others leave it out. With Pa to Cm we haven't tested the coupling's effect on the formation energy against measurement, and it can differ much between functionals and between programs.", "The hull is built from a list of measured and predicted phases of these elements, in the same method. Most of those were relaxed by a learned potential and then loosely by DFT, which in a few left the potential's cell as it was.", "In our tests the cohesive energies of Th to Cm missed by up to 1 eV per atom.", "A label such as Ba1 counts that element's sites, in the structure's order.", "The formation energy is relative to bcc Ba, α-U and N₂ molecules.", "In our tests against measurement, r²SCAN bound U₂N₃ too strongly, by 0.12 to 0.15 eV per atom, though it had UN's formation energy right.", "Uranium has no stable isotope, so this crystal is radioactive.", "With spin–orbit coupling a gap in r²SCAN is usually too narrow, so it needn't be nearer the real one than the gap without."], "values": {"formation_energy_eV_per_atom": -1.102, "energy_above_hull_meV_per_atom": 0, "cohesive_energy_eV_per_atom": 4.94, "band_gap_eV": 0.86, "gap_is_direct": false, "least_direct_gap_eV": 0.96, "density_g_per_cm3": 7.03, "volume_Å3_per_atom": 20.84, "magnetic_order": "none", "formation_energy_with_spin_orbit_eV_per_atom": -1.121, "band_gap_with_spin_orbit_eV": 0.7, "least_direct_gap_with_spin_orbit_eV": 0.82, "dimensions_of_bonding": 3, "is_polar": true, "nearest_neighbours_Å": {"U–N": 2.02, "Ba–N": 2.79}, "neighbours": {"Ba1": "6 N (2 at 2.79, 2 at 2.80 and 2 at 3.52 Å) [BaN₆ octahedron, uneven bonds, angles 69 to 113°]", "Ba2": "6 N (2 at 2.81, 2 at 2.82 and 2 at 2.87 Å)", "U": "4 N (2 at 2.02 and 2 at 2.13 Å) [UN₄, with angles of 94, 96 and 169°]", "N1": "1 U at 2.02 Å and 5 Ba (2 at 2.82, 2 at 2.87 and 1 at 3.52 Å)", "N2": "1 U at 2.13 Å and 4 Ba (1 at 2.79, 1 at 2.80 and 2 at 2.81 Å)"}, "shortest_distances_of_other_pairs_Å": {"Ba–U": 3.73, "Ba–Ba": 3.85}, "lowest_mixture_of_other_formulas": [{"formula": "Ba4UN4", "space_group": "C2/m", "share_of_atoms": 0.651, "formation_energy_eV_per_atom": -1.039, "structure_is_from": "Alexandria"}, {"formula": "Ba3U4N9", "space_group": "R-3m", "share_of_atoms": 0.21, "formation_energy_eV_per_atom": -1.466, "structure_is_from": "Alexandria"}, {"formula": "BaN2", "space_group": "C2/c", "share_of_atoms": 0.138, "formation_energy_eV_per_atom": -0.68, "structure_is_from": "the Materials Project"}], "energy_above_that_mixture_meV_per_atom": -23}, "structure": {"cell": {"a": 7.815, "b": 11.07, "c": 7.71}, "sites": [["Ba", "4a", 0, 0, 0], ["Ba", "8b", 0.25, 0.25, 0.2463], ["U", "4a", 0, 0, 0.5157], ["N", "8c", 0, 0.1817, 0.4914], ["N", "8d", 0.2028, 0, 0.6999]], "relaxed_in": "r²SCAN", "before_relaxation": {"source": "a calculated one, made by putting other elements into a structure from the Materials Project or the Crystallography Open Database and relaxing it with the learned potential PET-OMat", "space_group": "Fmm2", "cell": {"a": 7.911, "b": 11.134, "c": 7.78}, "sites": [["Ba", "4a", 0, 0, 0], ["Ba", "8b", 0.25, 0.25, 0.2465], ["U", "4a", 0, 0, 0.515], ["N", "8c", 0, 0.1822, 0.4884], ["N", "8d", 0.2009, 0, 0.6973]]}}, "notes_on_the_results": {"notes": ["Through its 6 N, Ba1 shares edges with 8 Ba and 1 U, and corners with 4 Ba (Ba–N–Ba 158°) and 4 U. Through its 6 N, Ba2 shares edges with 8 Ba and 2 U, and corners with 6 Ba (Ba–N–Ba 149 to 159°) and 2 U. Through its 4 N, U shares edges with 5 Ba, and corners with 8 Ba.", "Another structure of this formula, one built by analogy with a form of Ba₃NpN₄, in space group Pmn2_1, lies 1 meV per atom below the crystal, which counts as a tie, and has nearly the same volume.", "No moments survive from a start with parallel spins.", "The band gap is indirect, from Γ to a point near k = (0.26, 1, 0). The least direct gap lies at Γ. Here k is in the reciprocal axes of the conventional cell.", "At its size, the gap in r²SCAN is typically 20 to 40% too narrow, by our tests, and can be under half the real one."]}, "run_times": {"relaxation_and_ground_state": ["r²SCAN single point, 4 runs (8 atoms): from 8 s (75 k-points) to 16 s (245 k-points) on 4 vCPUs (Intel Xeon), summing to 52 s.", "r²SCAN relaxation (8 atoms, 128 k-points, 7 steps): 70 s on 4 vCPUs (Intel Xeon).", "r²SCAN single point with band energies, 2 runs (8 atoms, 128 k-points): 10 s (bands at 31 k-points) and 24 s (bands at 137 k-points) on 4 vCPUs.", "r²SCAN+SOC single point with band energies, 2 runs (8 atoms, 75 k-points): 9 s (bands at 11 k-points) and 18 s (with a search for the band edges over many further k-points) on 16 vCPUs.", "Together these used 18 vCPU-minutes."]}}